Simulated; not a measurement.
{"formula": "BaZnCl4", "space_group": "Pbcn", "property": "orbital make-up of the electronic states", "method": {"name": "r²SCAN+rVV10, with Löwdin's projections of the states", "program": "our DFT code", "known_error": "In our tests on 61 crystals, our DFT code and VASP agreed within 0.05 eV on a centre and 1 point on a share nine times in ten, but another choice of orbitals often changes a share by 10 to 60% of itself, and typically moves a centre by 0.1 eV, or by 0.3 for an early metal's d and 0.7 for a metal's p."}, "notes": ["Our DFT code projects the states on free atoms' orbitals, made orthogonal by Löwdin's method, and our own script averages over energy, so counts and shares are approximate.", "A shell's centre is the mean energy of the middle 80% of its filled states, over all its element's atoms, and its marks are the means around their 10% and 90% points. Its count includes its share of the bonds, so a formally empty shell has one too.", "In our tests against measurement (in arXiv:1505.05245 and arXiv:2007.11150), r²SCAN put the d states of Zn and Cd 1.6 to 3.2 eV too high.", "Energies are from the valence-band top, and states are counted down to −17 eV. A shell may have gaps between its marks, so its centre is a mean and needn't be a level. Weight in a distant band can pull a mark far out, and the centre too.", "The shares of the highest filled and the lowest empty state are means over any states that are degenerate with them. Those within 0.3 eV can differ, since a flatter band nearby can outweigh that state.", "The empty d shell of Ba is projected on for the shares, and not for the counts.", "The d shell of Ba is wide enough to take in part of the neighbours' states, so its weight in the filled states can be too high.", "These states are calculated without spin–orbit coupling, which would split Ba 5p.", "The remaining notes are on the crystal's structure and ground state.", "The gap of a halide in r²SCAN+rVV10 is typically 25 to 35% too narrow, by our tests."], "caution": "Some of these results are doubtful; see the notes after them.", "structure": {"cell": {"a": 6.487, "b": 15.28, "c": 6.755}, "sites": [["Ba", "4c", 0, 0.1291, 0.25], ["Zn", "4c", 0, 0.3897, 0.25], ["Cl", "8d", 0.1425, 0.299, 0.0189], ["Cl", "8d", 0.2458, 0.037, 0.9071]], "relaxed_in": "r²SCAN+rVV10", "starting_structure": "a measured one from the Crystallography Open Database"}, "values": {"filled_shells": {"Ba 5p": {"electrons_per_atom": 6.0, "centre_eV": -10.59, "lower_mark_eV": -10.9, "upper_mark_eV": -10.4}, "Zn 3d": {"electrons_per_atom": 10.0, "centre_eV": -4.81, "lower_mark_eV": -4.9, "upper_mark_eV": -3.5}, "Cl 3p": {"electrons_per_atom": 5.7, "centre_eV": -1.29, "lower_mark_eV": -3.2, "upper_mark_eV": -0.3}}, "shares_within_0.3_eV_of_the_valence_band_top_percent": {"Cl 3p": 96, "Zn 3d": 2, "Ba 5d": 1, "the rest": 1}, "shares_within_0.3_eV_of_the_conduction_band_bottom_percent": {"Cl 3p": 11, "Ba 5d": 9, "the rest": 80}, "shares_of_the_highest_filled_state_percent": {"Cl 3p": 96, "Zn 3d": 3, "the rest": 1}, "shares_of_the_lowest_empty_state_percent": {"Cl 3p": 9, "Ba 5d": 2, "the rest": 89}}, "ground_state": {"method": "r²SCAN+rVV10", "program": "our DFT code", "energy_above_hull_meV_per_atom": 0, "magnetic_order": "none"}, "notes_on_the_results": {"notes": ["The highest energy at which Ba 5p holds most of the states is −10.39 eV, and the next band begins 5.40 eV above that.", "The rest of the states lies in shells that aren't named, such as most elements' outer s, or in no orbital, as between the atoms. At the conduction-band bottom it is so large that the named shells are a poor description. Most metals' empty p shells aren't projected on, so their neighbours' counts and shares take in part of that weight."]}, "run_times": {"this_property": ["Our DFT code, r²SCAN+rVV10 single point with density of states, 2 runs (24 atoms, 48 k-points, 288-point k-mesh for the density of states): 55 to 67 s each on 16 vCPUs (AMD EPYC).", "Of these, the runs added for the analysis of the shells (methods run: r²SCAN+rVV10) used 15 vCPU-minutes.", "Of these, the runs added for the analysis of the band edges (methods run: r²SCAN+rVV10) used 18 vCPU-minutes.", "A calculation may also rest on runs that weren't added for it."]}}